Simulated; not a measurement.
{"formula": "RbTlGeSe2S", "space_group": "C2/m", "property": "Bader charges", "method": {"name": "r²SCAN+rVV10, with Bader's analysis of the density", "program": "our DFT code", "known_error": "In our tests on over 100 crystals, our DFT code's and VASP's mean charges of an element differed by 0.01 e in the median, and by about 0.3 e at most, in perchlorates, where our DFT code's match a calculation with all the electrons."}, "notes": ["Sites are numbered by element in the order of the structure's list, and are given only where an element's atoms differ by 0.05 e or more.", "A Bader charge is not an oxidation state: in a salt it's usually smaller, and in an alloy it also counts how the atoms share the space.", "Our own script averages the atoms' charges, and gives any maximum of the density on a bond between two like atoms of a non-metal or metalloid to those atoms.", "The values leave out spin–orbit coupling.", "The remaining notes are on the crystal's structure and ground state.", "The gap in r²SCAN+rVV10 is typically 20 to 30% too narrow, by our tests."], "structure": {"cell": {"a": 13.204, "b": 6.858, "c": 9.783, "beta": 124.95}, "sites": [["Rb", "4i", 0.2176, 0, 0.8372], ["Tl", "4i", 0.397, 0, 0.6133], ["Ge", "4i", 0.1129, 0, 0.1852], ["Se", "4i", 0.1021, 0, 0.4118], ["Se", "4i", 0.3119, 0, 0.2507], ["S", "4g", 0, 0.2445, 0]], "relaxed_in": "r²SCAN+rVV10", "starting_structure": "a calculated one from the Open Quantum Materials Database"}, "values": {"mean_charges_e": {"Rb": 0.82, "Tl": 0.56, "Ge": 1.18, "Se": -0.83, "S": -0.9}, "charges_of_unlike_sites_e": {"Se1": -0.81, "Se2": -0.86}, "mean_basin_volumes_Å3": {"Rb": 28.6, "Tl": 31.9, "Ge": 14.4, "Se": 37.7, "S": 31.2}}, "ground_state": {"method": "r²SCAN+rVV10", "program": "our DFT code", "energy_above_hull_meV_per_atom": 0, "magnetic_order": "none"}, "notes_on_the_results": {"notes": ["The remaining notes are on the crystal's structure and ground state.", "The crystal's relaxation began in space group P-1 with 12 atoms in the primitive cell, and ended within 0.03 Å of the higher symmetry of space group C2/m."]}, "run_times": {"this_property": ["Our DFT code, r²SCAN+rVV10 single point with Bader charges (12 atoms, 120 k-points): 26 s on 16 vCPUs (Intel Xeon)."]}}